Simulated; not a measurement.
{"formula": "C6H11NO3S", "space_group": "C2", "property": "band gap", "method": {"name": "HSE06, without phonons or spin–orbit coupling, but for the values that name the coupling", "program": "dft", "known_error": "In our tests on crystals of molecules or rare-gas atoms, HSE06's gap was 2 to 4.6 eV narrower than our G₀W₀'s and 3.8 narrower than one measured band gap, though 0.3 above one edge of absorption."}, "notes": ["Coordinates of k are in the reciprocal axes of the conventional cell."], "structure": {"cell": {"a": 9.599, "b": 7.994, "c": 11.291, "beta": 110.42}, "sites": [["C", "4c", 0.0841, 0, 0.1608], ["C", "4c", 0.1154, 0.4439, 0.9201], ["C", "4c", 0.1575, 0.2653, 0.6313], ["C", "4c", 0.1681, 0.918, 0.6429], ["C", "4c", 0.1659, 0.4648, 0.8073], ["C", "4c", 0.2315, 0.3042, 0.7702], ["H", "4c", 0.0161, 0.3658, 0.8924], ["H", "4c", 0.0476, 0.9229, 0.6177], ["H", "4c", 0.0396, 0.2411, 0.6133], ["H", "4c", 0.0709, 0.5115, 0.7278], ["H", "4c", 0.087, 0.5678, 0.9469], ["H", "4c", 0.1661, 0.3738, 0.5751], ["H", "4c", 0.1991, 0.803, 0.6063], ["H", "4c", 0.2038, 0.1862, 0.1149], ["H", "4c", 0.2215, 0.9195, 0.7452], ["H", "4c", 0.1897, 0.9383, 0.9392], ["H", "4c", 0.2246, 0.199, 0.829], ["O", "4c", 0.0416, 0.0592, 0.8721], ["O", "4c", 0.1117, 0.8402, 0.2004], ["O", "4c", 0.2239, 0.3641, 0.0234], ["N", "4c", 0.2089, 0.0781, 0.1651], ["S", "4c", 0.2322, 0.0899, 0.5715]], "relaxed_in": "r²SCAN+rVV10", "starting_structure": "a measured one from the Crystallography Open Database"}, "values": {"band_gap_eV": 5.62, "gap_type": "indirect, but nearly direct", "valence_top_at": "zone-boundary point k = (1, 0, 0)", "conduction_bottom_at": "zone-boundary point k = (1, 0, −0.5)", "least_direct_gap_eV": 5.64, "least_direct_gap_at": "zone-boundary point k = (1, 0, −0.5)", "band_gap_with_spin_orbit_eV": 5.62}, "ground_state": {"method": "r²SCAN+rVV10", "program": "dft", "energy_above_hull_meV_per_atom": 159, "band_gap_eV": 4.6, "magnetic_order": "none"}, "notes_on_the_results": {"notes": ["At their nearest, the two edges' k-points lie 0.30 Å⁻¹ apart.", "Spin–orbit coupling doesn't change the gap in r²SCAN on this structure, and so is taken not to change HSE06's."]}, "run_times": {"this_property": ["HSE06 single point with band energies (44 atoms, 16 k-points, bands at 3 k-points): 33 s on 16 vCPUs (AMD EPYC).", "r²SCAN single point, 2 runs (44 atoms): 8 s (30 k-points) and 15 s (96 k-points) on 16 vCPUs (AMD EPYC).", "r²SCAN single point with band energies, 3 runs (44 atoms, 30 k-points): from 15 s (bands at 40 k-points) to 26 s (bands at 79 k-points) on 16 vCPUs, summing to 57 s.", "r²SCAN+SOC single point with band energies (44 atoms, 30 k-points, with a search for the band edges over many further k-points): 1.8 min on 16 vCPUs (AMD EPYC).", "Together these used 58 vCPU-minutes.", "Of these, the runs added for a study of the band edges with spin–orbit coupling (methods run: r²SCAN, r²SCAN+SOC) used 50 vCPU-minutes.", "A calculation may also rest on runs that weren't added for it."]}}